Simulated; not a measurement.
{"formula": "BaInNpO6", "space_group": "P-31c", "property": "Bader charges", "method": {"name": "r²SCAN, with Bader's analysis of the density", "program": "our DFT code", "known_error": "In our tests on over 100 crystals, our DFT code's and VASP's mean charges of an element differed by 0.01 e in the median, and by about 0.3 e at most, in perchlorates, where our DFT code's match a calculation with all the electrons."}, "notes": ["A Bader charge is not an oxidation state: in a salt it's usually smaller, and in an alloy it also counts how the atoms share the space.", "Our own script averages the atoms' charges, and gives any maximum of the density on a bond between two like atoms of a non-metal or metalloid to those atoms.", "The values leave out spin–orbit coupling.", "The remaining notes are on the crystal's structure and ground state.", "Where empty 5f levels set the gap, that in r²SCAN can be far narrower than a hybrid functional's, and we haven't tested it against measurement.", "With spin–orbit coupling a gap in r²SCAN is usually too narrow, so it needn't be nearer the real one than the gap without."], "values": {"mean_charges_e": {"Ba": 1.7, "In": 2.0, "Np": 2.91, "O": -1.1}, "mean_basin_volumes_Å3": {"Ba": 26.3, "In": 12.0, "Np": 13.3, "O": 17.0}}, "structure": {"cell": {"a": 5.592, "c": 11.406}, "sites": [["Ba", "2b", 0, 0, 0], ["In", "2c", "1/3", "2/3", 0.25], ["Np", "2d", "2/3", "1/3", 0.25], ["O", "12i", 0.0204, 0.3845, 0.6501]], "relaxed_in": "r²SCAN", "starting_structure": "a calculated one from the Alexandria database"}, "ground_state": {"method": "r²SCAN", "program": "our DFT code", "energy_above_hull_meV_per_atom": 156, "magnetic_order": "none"}, "run_times": {"this_property": ["Our DFT code, r²SCAN single point with Bader charges (18 atoms, 150 k-points): 48 s on 4 vCPUs (Intel Xeon)."]}}